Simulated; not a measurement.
{"property": "capture of carriers at a defect's level", "host": "monoclinic HfO₂", "formula": "HfO2", "space_group": "P2_1/c", "defect": "N on a site of O next to Nb on a site of Hf", "symbol": "N_O–Nb_Hf", "level": "(+2/+1)", "lies_on": "site 1 of O's 2 kinds (4 Hf at a mean 2.20 Å in the crystal)", "method": "Every value is calculated by DFT, and not measured, in our plane-wave PAW DFT code. Each is under its method's name: the screened hybrid HSE06; DD-r²SCAN, which is r²SCAN with a share of 1/ε∞ = 0.22 of unscreened exact exchange; the middle-range hybrid HISS; or plain r²SCAN, whose gap is too narrow. The cell has 144 sites, on r²SCAN's lattice, with one mean-value k-point and smooth cutoffs centred on 510 eV (HSE06 and HISS) and 540 eV (DD-r²SCAN and r²SCAN). Each charge's start came from a search of many sites, shapes and spins in r²SCAN and HSE06, on an earlier build. HSE06 relaxed those starts. To find two states that a downhill path joins, one charge's structure is then given the other charge and relaxed. Each method relaxed both states at those spins, and followed each along the line through the minima, with closed shells kept unpolarised. Lower electronic states were searched for at both minima's structures, and not at the other points. The points take a looser SCF tolerance than the default, which moved a test's energy by under 0.2 meV. Where the carrier leaves its orbital on the defect, the difference of the two curves is extended as a straight line. Levels have Kumagai and Oba's correction (Phys. Rev. B 89, 195205), and count from that method's own band edges. The ions beyond the cell are added, as a second vibration that a point charge displaces, to the relaxation energies, Huang–Rhys factors, light, barriers and cross-sections. Cross-sections follow Alkauskas, Yan and Van de Walle (Phys. Rev. B 90, 075202), on each method's anharmonic curves. All take HSE06's electron–phonon coupling with the bands within 26 meV of the edge, uncorrected for the cell's charge, and a point charge's Sommerfeld factor at HSE06's harmonic mean mass. That analysis is by our own code. There is no spin–orbit coupling, dispersion term, vibrational entropy or narrowing of the gap by vibrations.", "lab_check": {"result": "This kind missed most of the marks that were set before it was compared with measurements. Only its levels passed. The figures are HSE06's, mostly for Si, Ge and GaN, and no gate oxide or silicon nitride was checked.", "levels": "Passed in HSE06 and DD-r²SCAN, and missed in the other two. 55 of 57 were found, and missed by 0.13 eV on average (10% of the gap), and by up to 0.67. DD-r²SCAN's missed by 0.13, HISS's by 0.18 and r²SCAN's by 0.28. Differences within a host missed by 0.14 eV, which is 90% of their mean size, though those over 0.2 eV had the right sign in 93% of pairs. The only three in oxides (Ga₂O₃ and ZnO) were all about 0.4 eV too shallow (34 to 71% of their depth). HSE06's gaps of GaN and AlN are 8% too narrow, and the other hybrids' 5 to 16% too wide. Oxides' gaps may be further off.", "relaxation_energies": "Missed. 20 were too large by 0.17 eV on average (53% of the measured mean), as an offset and not a factor, and the other hybrids' were larger still. In GaN about 0.07 eV of that comes from how the measured ones are defined. Changes within a host were good to 28%, and those over 0.1 eV had the right sign in 96% of pairs. Ten phonon energies were 37% too low, largely as they leave out the ions beyond the cell.", "light": "Missed. All 16 energies were too low, by 0.45 eV on average (17%; DD-r²SCAN's missed by 12% and HISS's by 11%) and by up to 1.3 in ZnO, though changes over 0.2 eV within a host all had the right sign. Ten widths in GaN were within 11% on average, but their order was unreliable.", "cross_sections": "Missed badly. 30 of 44 got a value. The 16 that release under three times their relaxation energy were off by a median factor of 10, and by up to 10⁵. The other 14 were off by a median factor of about 6,000, and by up to 10¹⁰ or more, nearly all too low, as were all 7 at attractive centres.", "barriers": "Missed. The cross-sections' own had a value for only 11, which missed by 0.02 eV on average, or as much as their size. Of the 16 classical barriers on the curves, 8 were under 0.1 eV, and the rest were 0.12 to 2.3 eV. So a high barrier or a small cross-section here doesn't show that the real capture is slow."}, "known_error": "A random sample, of 69 levels of 25 defects, was repeated in HSE06 in a cell about twice as large, at one k-point. In gaps over 2 eV the levels moved by 0.3% of the gap on average, the relaxation energies by 1.5% of their mean and the barriers by 5% of theirs. In narrower gaps those were 1.3%, 7% and 27%, the last mostly in a few cases. Cross-sections typically moved under twofold, but at worst by over 10⁵ (in Ge). By the later, fuller set of those repeats, about one in nine distances between the minima, and one in seven Huang–Rhys factors, moved by 10% or more. Searching 26 crossings in all coordinates changed their barriers by about 20% of their mean, and lowered 5 by over 0.1 eV. In a small cell, VASP's HSE06 repeated 172 sums of the two relaxation energies to 0.3% of their mean in the wider gaps, and to 0.5% in the narrower. In one more it ended in another electronic state, and was 55% higher. A barrier that rests on an extended curve is rough. Searching 61 defects again, with three times the random moves, found a lower state at 7 of their 183 stable charges (4%).", "definitions": "Q is the mass-weighted distance along the straight line from the higher charge's minimum (x = 0) to the lower's (x = 1). A charge's relaxation energy is its energy at the other's structure above its own minimum. Its phonon energy is from the cell's curvature along Q about that minimum, and its Huang–Rhys factor counts the phonons in its relaxation. A barrier on the curves is the least classical energy at which the two states meet, with the carrier at its band's edge. Tunnelling or a crossing off the line can make a real activation energy far lower, and a repulsive centre's field adds to it. Marcus's is (released − λ)²/4λ, for the mean relaxation energy λ, where the two are within twofold. A capture is inverted if it releases more than the final charge's relaxation energy. Light's energies are vertical ones, between the level and that band's edge. They're given where they lie in the gap and both charges keep the carrier on the defect, and don't show that it glows. A width is at half height, for a Gaussian. It takes one vibration along the line for all those in the cell, and so is narrower than they would give wherever soft and stiff ones both take part. A cross-section is for direct capture by many phonons alone, into one final structure, and is the coefficient over √(3kT/m), with the density-of-states mass. It leaves out capture through excited or hydrogen-like states, other vibrations, Auger capture and light, so a real one can be far larger. The carrier is taken to be in its band, though many oxides trap holes by themselves. A host's atom between the sites, with an empty site beside it, has sometimes just swung aside by about 1 Å, with its bonds whole. A small v is a vacancy.", "notes_with_values_in_HSE06_unless_they_name_another_method": ["In this host HSE06 traps a hole with no defect, about 0.11 eV from its band's edge. So a defect binds one only by as much as its level is deeper than that.", "Some of these results are doubtful; see the notes after them."], "band_gap_eV": {"HSE06": 5.72, "DD-r²SCAN": 6.58, "HISS": 6.58, "r²SCAN": 4.59}, "level_above_valence_band_eV": {"HSE06": 3.82, "DD-r²SCAN": 4.18, "HISS": 4.19, "r²SCAN": 0.47}, "distance_between_the_minima_u½Å": {"HSE06": 1.51, "DD-r²SCAN": 1.51, "HISS": 1.5, "r²SCAN": 4.91}, "longest_move_of_an_atom_Å": {"HSE06": 0.1, "DD-r²SCAN": 0.1, "HISS": 0.11, "r²SCAN": 0.56}, "part_of_each_relaxation_energy_from_ions_beyond_the_cell_eV": 0.28, "states": [{"charge": 2, "net_spin_μB": 0, "structure_in_HSE06": "One N lies 0.40 Å from a 4-fold site of O, with 1 O at 1.50 Å, 1 Nb at 2.00 Å and 3 Hf at 2.33 to 2.43 Å. One Nb lies on a 7-fold site of Hf, with 6 O at 1.91 to 2.33 Å and 1 N at 2.00 Å. Those two atoms are 2.00 Å apart. Of the host's other atoms, these have drawn apart: Hf–O from 2.05 to 2.79 Å.", "relaxation_is_a_rough_one_from_an_extended_curve_in": "r²SCAN", "relaxation_energy_eV": {"HSE06": 0.93, "DD-r²SCAN": 0.97, "HISS": 1.02, "r²SCAN": 1.61}, "phonon_energy_meV": {"HSE06": 50, "DD-r²SCAN": 51, "HISS": 54, "r²SCAN": 48}, "Huang_Rhys_factor": {"HSE06": 16.0, "DD-r²SCAN": 17.0, "HISS": 17.0, "r²SCAN": 31.0}}, {"charge": 1, "net_spin_μB": 1, "structure_in_HSE06": "One N lies 0.34 Å from a 4-fold site of O, with 1 O at 1.52 Å, 1 Nb at 2.06 Å and 3 Hf at 2.27 to 2.40 Å. One Nb lies on a 7-fold site of Hf, with 6 O at 2.00 to 2.32 Å and 1 N at 2.06 Å. Those two atoms are 2.06 Å apart. Of the host's other atoms, these have drawn apart: Hf–O from 2.05 to 2.81 Å.", "relaxation_energy_eV": {"HSE06": 0.92, "DD-r²SCAN": 0.96, "HISS": 1.02, "r²SCAN": 3.48}, "phonon_energy_meV": {"HSE06": 48, "DD-r²SCAN": 49, "HISS": 52, "r²SCAN": 34}, "Huang_Rhys_factor": {"HSE06": 17.0, "DD-r²SCAN": 17.0, "HISS": 18.0, "r²SCAN": 99.0}}], "electron_capture": {"reaction": "N_O–Nb_Hf(+2) + e⁻ → N_O–Nb_Hf(+1)", "centre": "attractive", "energy_released_eV": {"HSE06": 1.9, "DD-r²SCAN": 2.4, "HISS": 2.38, "r²SCAN": 4.11}, "barrier_rests_on_an_extended_curve_in": "HSE06, DD-r²SCAN and r²SCAN", "barrier_on_the_curves_eV": {"r²SCAN": "0.0 to 0.1, by where the extension begins"}, "Marcus's_barrier_eV": {"HSE06": 0.26, "DD-r²SCAN": 0.53, "HISS": 0.46}, "emitted_light_eV": {"HSE06": 0.98, "DD-r²SCAN": 1.43, "HISS": 1.36, "r²SCAN": 0.63}, "its_width_at_0_K_eV": {"HSE06": 0.54, "DD-r²SCAN": 0.56, "HISS": 0.59}, "absorbed_light_that_frees_the_carrier_eV": {"HSE06": 2.83, "DD-r²SCAN": 3.36, "HISS": 3.4}, "doubts_on_the_cross_section": "An attractive centre often captures much faster through its hydrogen-like states.", "direct_multiphonon_cross_section_at_300_K_cm²": {"HSE06": 1.4e-15, "DD-r²SCAN": 8.8e-18, "HISS": 4.6e-17}, "its_range_among_the_hybrids_in_decades": 2.2, "in_HSE06": {"coupling_eV_per_u½Å": 0.056, "coupling_taken_at": "N_O–Nb_Hf(+1)", "Sommerfeld_factor_at_300_K": 21.0, "coefficient_at_300_K_cm³_per_s": 1.3e-08, "cross_section_cm²": {"150 K": 1.4e-15, "450 K": 2.3e-15}, "its_activation_energy_near_300_K_eV": 0.02}}, "hole_capture": {"reaction": "N_O–Nb_Hf(+1) + h⁺ → N_O–Nb_Hf(+2)", "centre": "repulsive", "energy_released_eV": {"HSE06": 3.82, "DD-r²SCAN": 4.18, "HISS": 4.19, "r²SCAN": 0.47}, "barrier_on_the_curves_eV": {"DD-r²SCAN": "over 2.5", "HISS": "over 2.5"}, "Marcus's_barrier_eV": {"HSE06": 2.27, "DD-r²SCAN": "over 2.5", "HISS": 2.47}, "emitted_light_eV": {"HSE06": 2.89, "DD-r²SCAN": 3.22, "HISS": 3.18}, "its_width_at_0_K_eV": {"HSE06": 0.55, "DD-r²SCAN": 0.56, "HISS": 0.58}, "absorbed_light_that_frees_the_carrier_eV": {"HSE06": 4.74, "DD-r²SCAN": 5.15, "HISS": 5.21, "r²SCAN": 3.96}, "doubts_on_the_cross_section": "In HSE06 the capture releases over three times its relaxation energy, where one vibration gives far too little, and other routes usually take over. The coupling along the line is very weak, as it is where symmetry forbids it, so other vibrations, or a band just past the edge, may carry the capture.", "direct_multiphonon_cross_section_at_300_K_cm²": {"HSE06": "under 1e-24", "DD-r²SCAN": "under 1e-24", "HISS": "under 1e-24"}, "in_HSE06": {"coupling_eV_per_u½Å": 0.0009, "coupling_taken_at": "N_O–Nb_Hf(+2)", "Sommerfeld_factor_at_300_K": 0.0014}}, "agreement_between_methods": {"the_level_lies": {"in the gap's upper half": "HSE06, DD-r²SCAN and HISS", "in the gap's lower half": "r²SCAN"}, "the_lower_barrier_on_the_curves_is": {"the electron's": "HSE06, DD-r²SCAN and HISS"}, "the_electron's_capture_is": {"inverted": "HSE06, DD-r²SCAN, HISS and r²SCAN"}, "the_hole's_capture_is": {"inverted": "HSE06, DD-r²SCAN and HISS", "not inverted": "r²SCAN"}, "range_of_λ_among_the_hybrids_as_percent_of_its_mean": 10}, "atoms_in_HSE06": {"orbital_that_takes_the_carrier": "By Löwdin's projections at x = 0.5 and one k-point, which can make like atoms differ, it has 72% on Nb1 (mostly d), and 1% on the half of the atoms that is furthest from the defect.", "bonds_and_near_distances_that_change_most_Å_from_+2_to_+1": ["O4–Nb1 1.969 → 2.072", "O2–Nb1 1.908 → 2.004", "Hf4–O4 2.155 → 2.069", "O3–Nb1 1.962 → 2.038", "Hf5–O3 2.271 → 2.196", "O2–Hf6 2.138 → 2.066"], "columns": "atom | place at x = 0, in Å from the defect's middle | move to x = 1, in Å | moments at x = 0 and 1, in μB | Bader charges likewise", "nearest_atoms": ["N1 | 0.62 0.51 -0.60 | 0.07 0.03 -0.07 | 0.00 0.02 | -0.98 -1.02", "Nb1 | -0.62 -0.51 0.60 | 0.04 0.00 -0.01 | 0.00 0.76 | 2.86 2.50", "O1 | -0.66 0.19 -1.33 | 0.00 0.03 0.00 | 0.00 0.01 | -0.91 -0.93", "O2 | -1.75 0.93 1.12 | -0.01 0.07 0.04 | 0.00 0.03 | -1.27 -1.32", "O3 | 0.03 -1.91 1.82 | 0.01 -0.05 0.07 | 0.00 0.03 | -1.34 -1.38", "O4 | -2.24 -1.48 0.07 | -0.05 -0.06 -0.02 | 0.00 0.03 | -1.31 -1.34", "O5 | 0.53 0.56 2.06 | 0.01 0.02 0.03 | 0.00 0.02 | -1.37 -1.38", "Hf1 | 2.02 -0.91 -1.78 | -0.01 0.01 -0.01 | 0.00 0.01 | 2.76 2.76", "O6 | 0.47 -2.08 -0.73 | 0.02 0.00 -0.01 | 0.00 0.01 | -1.38 -1.38", "Hf2 | -0.08 1.92 -2.36 | 0.01 -0.01 0.00 | 0.00 0.00 | 2.75 2.74", "Hf3 | 1.61 2.19 0.85 | -0.03 -0.02 -0.01 | 0.00 0.01 | 2.76 2.75", "O7 | 0.54 3.21 -0.82 | -0.01 0.02 0.00 | 0.00 0.00 | -1.41 -1.41", "O8 | 1.43 0.63 -3.20 | 0.01 0.00 -0.04 | 0.00 0.00 | -1.41 -1.41", "Hf4 | -3.48 -3.06 0.86 | 0.02 0.01 -0.01 | 0.00 0.01 | 2.79 2.77", "Hf5 | -1.03 -3.50 3.04 | 0.01 0.01 0.00 | 0.00 0.01 | 2.77 2.77", "Hf6 | -3.49 2.14 0.84 | 0.03 -0.01 0.01 | 0.00 0.01 | 2.78 2.77"]}, "curves_in_HSE06": {"columns": "x | Q in u½Å | the cell's energy in eV above its own minimum, of N_O–Nb_Hf(+2) | of N_O–Nb_Hf(+1). Brackets mark a point that the curve leaves out, as one charge's electrons are changing their state there or before it, and a dash one that wasn't obtained.", "points": ["-1.85 | -2.80 | 2.617 | –", "-1.39 | -2.09 | 1.414 | –", "-0.93 | -1.40 | 0.611 | (2.235)", "-0.46 | -0.69 | 0.147 | 1.350", "0.00 | 0.00 | 0.000 | 0.635", "0.25 | 0.38 | 0.042 | 0.356", "0.50 | 0.75 | 0.165 | 0.158", "0.75 | 1.13 | 0.366 | 0.039", "1.00 | 1.51 | 0.643 | 0.000", "1.47 | 2.22 | 1.365 | 0.138", "1.98 | 2.99 | 2.434 | 0.598", "2.51 | 3.78 | 3.828 | 1.399", "3.06 | 4.61 | 5.612 | 2.600"]}, "host_crystal": {"primitive_cell_Å": ["5.1136 0.0000 -0.0068", "0.0000 5.1816 0.0000", "-0.8647 0.0000 5.2237"], "supercell_matrix": [[-1, 2, -1], [1, 2, 1], [2, -1, -1]], "nearest_image_Å": 12.4, "means_over_directions_in_r²SCAN": {"optical_permittivity": 4.55, "static_permittivity": 17.6, "mean_longitudinal_optical_phonon_meV": 83}, "masses_of_one_band_and_valley_in_HSE06": {"electron": {"density_of_states": 1.6, "harmonic_mean": 1.3}, "hole": {"density_of_states": 3.1, "harmonic_mean": 2.7}}}, "notes_on_the_results": {"notes_with_values_in_HSE06_unless_they_name_another_method": ["N_O–Nb_Hf(+2) is never the lowest charge (a negative U), by at least 0.13 eV: +3 and 0 are equal at 1.36 eV from the valence band's edge, though their lowest states and its own aren't all on one kind of site.", "This N_O–Nb_Hf(+1) lies 2.42 eV above the lowest that was found at that charge, which lies on site 2 of O's 2 kinds (3 Hf at a mean 2.08 Å in the crystal). The level between the two charges' lowest states, which needs a change of site, is at 1.40 eV from the valence band's edge.", "N_O–Nb_Hf(+1) is never the lowest charge (a negative U), by at least 0.17 eV: +3 and 0 are equal at 1.36 eV from the valence band's edge, though their lowest states and its own aren't all on one kind of site.", "In the search for starts this pair at +2 lay above its separated parts at every Fermi level, so there it isn't bound, and would last only while they can't move.", "In r²SCAN an atom ended over 0.25 Å from its start, so the values are for another structure than HSE06's.", "In r²SCAN the carrier changes its orbital on the defect between the minima. The curves keep to one orbital, so barriers beyond that change are less sure."]}, "run_times": ["HSE06 relaxation and search for lower electronic states in our DFT code, 4 runs (144 atoms): 31 to 66 s each on one H100.", "HSE06 in our DFT code: both charges' relaxations, the points of both curves, and the searches for lower electronic states (144 atoms): 241 s on one H100.", "HSE06 relaxation of the perfect supercell, and band edges in the primitive cell, in our DFT code (144 atoms): 19 s on one H200.", "HSE06 electron–phonon couplings with the band edges in our DFT code (144 atoms): 186 s on one H100.", "DD-r²SCAN in our DFT code: both charges' relaxations, the points of both curves, and the searches for lower electronic states (144 atoms): 339 s on one H100.", "DD-r²SCAN relaxation of the perfect supercell, and band edges in the primitive cell, in our DFT code (144 atoms): 17 s on one H200.", "HISS in our DFT code: both charges' relaxations, the points of both curves, and the searches for lower electronic states (144 atoms): 335 s on one H100.", "HISS relaxation of the perfect supercell, and band edges in the primitive cell, in our DFT code (144 atoms): 49 s on one H200.", "r²SCAN in our DFT code: both charges' relaxations, the points of both curves, and the searches for lower electronic states (144 atoms): 1,581 s on 32 vCPUs (AMD EPYC 9755).", "r²SCAN relaxation of the perfect supercell, and band edges in the primitive cell, in our DFT code (144 atoms): 20 s on 32 vCPUs (AMD EPYC)."]}